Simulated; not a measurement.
{"formula": "ScTi3Co2", "space_group": "Pmc2_1", "property": "relaxed structure and formation energy", "method": {"name": "r²SCAN", "program": "dft", "known_error": "On magnetic metals in our tests, it missed measured formation enthalpies by 0.08 eV per atom and volumes by 2% on average. Its competing phases and elements may have used any of our builds. Put on one zero, their energies agreed within 0.13 meV per atom in nine of ten, but about one magnetic run in fifty ended in another state."}, "notes": ["A learned potential took the relaxation's first steps, and DFT finished it. No distortion of lower symmetry was looked for, except any that an order of spins or orbitals brings, so the crystal may be unstable against one.", "The hull is built from a list of measured and predicted phases of these elements, in the same method. Most of those were relaxed by a learned potential and then loosely by DFT, which in a few left the potential's cell as it was.", "In our tests the cohesive energies of 22 transition metals missed by 0.4 eV per atom on average, and a compound carries its elements' errors in proportion.", "The states at the Fermi level are averaged over about 0.1 eV.", "A label such as Ti1 counts that element's sites, in the structure's order.", "The formation energy is relative to hcp Sc (ferromagnetic in r²SCAN, unlike the real metal; the moments lower that metal by about 40 meV per Sc atom), ω-Ti (lower in r²SCAN than its usual form) and ferromagnetic fcc Co (lower in r²SCAN than its usual form).", "Our list of phases has no other structure of this formula, so none was compared.", "r²SCAN puts the magnetic metals Cr, Fe and Co too low in energy beside many of their compounds, so one that has been made can seem unstable, most of all where that element is among its competing phases. In our tests, the formation energies of CoSb, Co₂P, Zr₂Co, HfCo₂, FeGe, FeSi and Cr₃Si lay about 0.1 to 0.2 eV per atom above measured ones, but those of Pt's alloys with Cr or Fe (CrPt₃, FePt, FePt₃ and Fe₃Pt) lay about as far below.", "r²SCAN can give a metal moments that are too large, or that the real one lacks, and can choose the wrong order."], "values": {"formation_energy_eV_per_atom": -0.132, "energy_above_hull_meV_per_atom": 140, "cohesive_energy_eV_per_atom": 4.72, "band_gap_eV": 0.0, "states_at_fermi_level_per_eV_per_atom": 1.02, "unenhanced_sommerfeld_coefficient_mJ_per_K2_per_mol_of_atoms": 2.4, "density_g_per_cm3": 5.39, "volume_Å3_per_atom": 15.72, "magnetic_order": "antiferromagnetic", "kind_of_order_is_decided_in_this_method": true, "net_moment_μB_per_formula_unit": 0.0, "dimensions_of_bonding": 3, "is_polar": true, "nearest_neighbours_Å": {"Ti–Co": 2.4, "Sc–Co": 2.64}, "neighbours": {"Sc": "5 Co (4 at 2.64 and 1 at 3.19 Å), 2 Sc at 3.05 Å and 8 Ti at 3.09 to 3.31 Å", "Ti1": "4 Co (2 at 2.40, 1 at 2.52 and 1 at 3.13 Å), 8 Ti at 2.84 to 3.16 Å and 2 Sc at 3.24 and 3.30 Å", "Ti2": "4 Co (2 at 2.40, 1 at 2.48 and 1 at 3.06 Å), 6 Ti (5 at 2.84 to 3.05 and 1 at 3.49 Å) and 4 Sc (2 at 3.09 and 2 at 3.10 Å)", "Ti3": "4 Co (2 at 2.52 and 2 at 2.64 Å), 8 Ti at 2.91 to 3.49 Å and 2 Sc at 3.31 Å", "Co1": "8 Ti (7 at 2.40 to 2.64 and 1 at 3.13 Å), 2 Co at 3.05 Å and 1 Sc at 3.19 Å", "Co2": "4 Ti (2 at 2.40, 1 at 2.48 and 1 at 3.06 Å), 4 Sc at 2.64 Å and 2 Co at 3.05 Å"}, "lowest_mixture_of_other_formulas": [{"formula": "TiCo", "space_group": "Pm-3m", "share_of_atoms": 0.667, "formation_energy_eV_per_atom": -0.408, "structure_is_from": "the Materials Project"}, {"formula": "Sc", "share_of_atoms": 0.167}, {"formula": "Ti", "share_of_atoms": 0.167}], "energy_above_that_mixture_meV_per_atom": 140}, "structure": {"cell": {"a": 3.052, "b": 8.147, "c": 7.587}, "sites": [["Sc", "2a", 0, 0.0903, 0], ["Ti", "2a", 0, 0.295, 0.3663], ["Ti", "2b", 0.5, 0.202, 0.6651], ["Ti", "2b", 0.5, 0.4491, 0.0414], ["Co", "2a", 0, 0.4117, 0.7597], ["Co", "2b", 0.5, 0.0815, 0.2833]], "relaxed_in": "r²SCAN", "before_relaxation": {"source": "a calculated one from the Alexandria database", "space_group": "Pmc2_1", "cell": {"a": 3.14, "b": 8.105, "c": 7.428}, "sites": [["Sc", "2a", 0, 0.0893, 0], ["Ti", "2a", 0, 0.3003, 0.3672], ["Ti", "2b", 0.5, 0.2019, 0.6668], ["Ti", "2b", 0.5, 0.4438, 0.0436], ["Co", "2a", 0, 0.3996, 0.76], ["Co", "2b", 0.5, 0.0949, 0.2872]]}}, "run_times": {"relaxation_and_ground_state": ["The learned potential PET-OMat, first guess at the structure, which DFT may not use (12 atoms): 6 s on 4 vCPUs (AMD EPYC).", "r²SCAN single point (12 atoms, 60 k-points, spin-polarised): 7.1 min on 4 vCPUs (Intel Xeon).", "r²SCAN single point, 3 runs (24 atoms, 120 k-points, spin-polarised, light settings): 10 to 17 min each on 16 vCPUs, summing to 39 min.", "r²SCAN relaxation, 2 runs (12 atoms, spin-polarised): 58 s (216 k-points, 9 steps) and 3.3 min (480 k-points, 6 steps) on 16 vCPUs.", "r²SCAN single point (12 atoms, 240 k-points, light settings): 36 s on 4 vCPUs (Intel Xeon).", "r²SCAN single point, 15 runs (spin-polarised): from 14 s (12 atoms, 240 k-points, light settings) to 1.9 min (24 atoms, 120 k-points, light settings) on 16 vCPUs, summing to 14 min.", "r²SCAN single point with band energies (12 atoms, 480 k-points, bands at 328 k-points, spin-polarised): 2.2 min on 16 vCPUs (Intel Xeon).", "Together these used 16 vCPU-hours."]}}